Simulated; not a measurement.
{"formula": "La3MnIn3Ge2", "space_group": "P-62m", "property": "electric field gradients and quadrupole couplings", "method": {"name": "r²SCAN", "program": "dft", "known_error": "In our tests on 74 crystals, none a known magnet or with a U, 83 quadrupole couplings lay typically 10% from the measured ones, but small ones can be far off, and in four salts with nearly degenerate d orbitals Fe's Mössbauer splittings were mostly 1.6 to 3 times too large."}, "notes": ["The gradients are for atoms at rest. Vzz is the tensor's principal value of largest size. A coupling is the size of eQVzz/h, for the isotope's tabulated quadrupole moment Q (Stone, IAEA, INDC(NDS)-0833, 2021).", "Spin–orbit coupling is left out, which can move the gradients at and beside In. In our tests it moved some heavy elements' by next to nothing, and Bi's in Bi₂Se₃ by over half.", "The gradients are those of the magnetic state, whose order, uneven filling of the orbitals or slight distortion can give a site a gradient or an asymmetry that the structure's symmetry forbids. Where it makes a site's atoms differ, the largest is given. An NQR line leaves out the hyperfine field of that order, which would split it.", "The remaining notes are on the crystal's structure and ground state.", "r²SCAN can give a metal moments that are too large, or that the real one lacks, and can choose the wrong order."], "caution": "Some of these results are doubtful; see the notes after them.", "structure": {"cell": {"a": 7.649, "c": 4.473}, "sites": [["La", "3f", 0.4093, 0, 0], ["Mn", "1a", 0, 0, 0], ["In", "3g", 0.7586, 0, 0.5], ["Ge", "2d", "1/3", "2/3", 0.5]], "relaxed_in": "r²SCAN", "starting_structure": "a calculated one from the Alexandria database"}, "values": {"sites": {"La": {"Vzz_1e21_V_per_m2": 6.26, "asymmetry": 0.59, "isotope": "139La", "quadrupole_coupling_size_MHz": 31.2, "highest_NQR_line_MHz": 6.44}, "Mn": {"Vzz_1e21_V_per_m2": -2.59, "asymmetry": 0.0, "isotope": "55Mn", "quadrupole_coupling_size_MHz": 20.7, "highest_NQR_line_MHz": 6.21}, "In": {"Vzz_1e21_V_per_m2": -11.1, "asymmetry": 0.07, "Vzz_axis": "along c", "isotope": "115In", "quadrupole_coupling_size_MHz": 207, "highest_NQR_line_MHz": 34.5}, "Ge": {"Vzz_1e21_V_per_m2": -12.4, "asymmetry": 0.0, "isotope": "73Ge", "quadrupole_coupling_size_MHz": 58.7, "highest_NQR_line_MHz": 9.79}}}, "ground_state": {"method": "r²SCAN", "program": "dft", "energy_above_hull_meV_per_atom": 24, "magnetic_order": "antiferromagnetic"}, "notes_on_the_results": {"notes": ["By Löwdin's projections, In's p orbital along the axis of Vzz holds 0.90 electrons, and the two across it 0.67 each on average. These counts move charge from anions to cations, so they compare only between sites with like neighbours, and to about 0.03 electron. In our tests such counts followed large changes of a gradient, but not always those of about 10%.", "At La, Mn and Ge, a coarser mesh of k-points may change the gradient by up to a quarter, or by 0.04 × 10²¹ V/m² where it is small."]}, "run_times": {"this_property": ["r²SCAN single point with electric field gradients, 2 runs (18 atoms, spin-polarised): 29 s (294 k-points) and 55 s (567 k-points) on 16 vCPUs (AMD EPYC).", "r²SCAN single point (18 atoms, 294 k-points, spin-polarised): 45 s on 16 vCPUs (AMD EPYC).", "Together these used 34 vCPU-minutes."]}}